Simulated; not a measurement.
{"formula": "RbKRhCl6", "space_group": "P312", "property": "relaxed structure and formation energy", "method": {"name": "r²SCAN+rVV10", "program": "dft"}, "notes": ["A learned potential took the relaxation's first steps, and DFT finished it. No distortion of lower symmetry was looked for, except any that an order of spins or orbitals brings, so the crystal may be unstable against one.", "The hull is built from a list of measured and predicted phases of these elements, in the same method. Most of those were relaxed by a learned potential and then loosely by DFT, which in a few left the potential's cell as it was.", "In our tests the cohesive energies of 22 transition metals missed by 0.4 eV per atom on average, and a compound carries its elements' errors in proportion.", "The formation energy is relative to bcc Rb, bcc K, fcc Rh and Cl₂ molecules.", "Our list of phases has no other structure of this formula, so none was compared.", "Its gap is called direct or indirect in the zone of the magnetic cell, which is twice as large as the crystal's primitive cell and folds its bands.", "Without a U, the gap in r²SCAN+rVV10 of a compound with moments on an open d shell can be several times too narrow.", "The calculation leaves out spin–orbit coupling, which is strong on Rh, and can change or remove the moments, and with them the order and any gap.", "r²SCAN+rVV10 can choose the wrong magnetic order, or give one to a crystal that really has none."], "structure": {"cell": {"a": 7.33, "c": 6.097}, "sites": [["Rb", "1a", 0, 0, 0], ["K", "1d", "1/3", "2/3", 0.5], ["Rh", "1f", "2/3", "1/3", 0.5], ["Cl", "6l", 0.4088, 0.0739, 0.721]], "relaxed_in": "r²SCAN+rVV10", "before_relaxation": {"source": "a calculated one from the Alexandria database", "space_group": "P312", "cell": {"a": 7.429, "c": 6.458}, "sites": [["Rb", "1a", 0, 0, 0], ["K", "1d", "1/3", "2/3", 0.5], ["Rh", "1f", "2/3", "1/3", 0.5], ["Cl", "6l", 0.41, 0.0756, 0.7119]]}}, "values": {"formation_energy_eV_per_atom": -1.393, "energy_above_hull_meV_per_atom": 124, "cohesive_energy_eV_per_atom": 3.11, "band_gap_eV": 0.27, "gap_is_direct": true, "least_direct_gap_eV": 0.27, "density_g_per_cm3": 2.58, "volume_Å3_per_atom": 31.53, "magnetic_order": "antiferromagnetic", "kind_of_order_is_decided_in_this_method": true, "net_moment_μB_per_formula_unit": 0.0, "dimensions_of_bonding": 3, "is_polar": false, "nearest_neighbours_Å": {"Rh–Cl": 2.33, "K–Cl": 3.06, "Rb–Cl": 3.25}, "neighbours": {"Rb": "6 Cl at 3.25 Å [RbCl₆ octahedron, angles 74 to 98°]", "K": "6 Cl at 3.06 Å", "Rh": "6 Cl at 2.33 Å [RhCl₆ octahedron]", "Cl": "1 Rh at 2.33 Å, 1 K at 3.06 Å and 1 Rb at 3.25 Å"}, "lowest_mixture_of_other_formulas": [{"formula": "K2RhCl6", "space_group": "Fm-3m", "share_of_atoms": 0.5, "formation_energy_eV_per_atom": -1.501, "structure_is_from": "Alexandria"}, {"formula": "Rb2RhCl6", "space_group": "Fm-3m", "share_of_atoms": 0.5, "formation_energy_eV_per_atom": -1.533, "structure_is_from": "Alexandria"}], "energy_above_that_mixture_meV_per_atom": 124}, "notes_on_the_results": {"on_the_method": {"known_error": "On compounds with a large volume per atom in our tests, it missed measured formation enthalpies by 0.06 eV per atom and volumes by 1.7% on average. Its competing phases and elements may have used any of our builds. Put on one zero, their energies agreed within 0.13 meV per atom in nine of ten, but about one magnetic run in fifty ended in another state."}}, "run_times": {"relaxation_and_ground_state": ["The learned potential PET-MAD, first guess at the structure, which DFT may not use (9 atoms): 14 s on 4 vCPUs (AMD EPYC).", "r²SCAN+rVV10 single point, 7 runs (9 atoms): from 11 s (80 k-points, light settings) to 37 s (4×4×4 k-mesh, spin-polarised, light settings) on 4 vCPUs (Intel Xeon), summing to 3.0 min.", "r²SCAN+rVV10 single point, 6 runs (spin-polarised): from 12 s (18 atoms, 48 k-points, light settings) to 55 s (18 atoms, 192 k-points) on 16 vCPUs (Intel Xeon), summing to 2.6 min.", "r²SCAN+rVV10 relaxation (9 atoms, 150 k-points, spin-polarised, 5 steps): 21 s on 16 vCPUs (Intel Xeon).", "r²SCAN+rVV10 single point with band energies, 3 runs (18 atoms, 192 k-points, spin-polarised): from 48 s (bands at 10 k-points) to 62 s (bands at 42 k-points) on 16 vCPUs, summing to 2.8 min.", "Together these used 1.7 vCPU-hours."]}}